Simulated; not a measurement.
{"formula": "LaPdSb3", "space_group": "Pbcm", "property": "optical response and colour of a metal", "method": {"name": "r²SCAN+rVV10", "program": "dft", "known_error": "In our tests on 21 metals, its reflectance near 633 nm missed the measured one by 4 percentage points in the median, but by 19 to 28 in copper, TiN and AuAl₂, and in an earlier test by 38 in VN."}, "notes": ["The spectrum is that of independent particles, without local fields or spin–orbit coupling. The free electrons' damping isn't calculated, but taken as 0.1 eV. The transitions between bands are smeared by 0.1 eV, and their lifetimes, which would smooth peaks and dips, are left out.", "A reflectance is a flat surface's at normal incidence, and the colour is that of its mirror reflection in daylight. They and ε are means over polarisations. The film is free-standing and has that mean ε, and the sunlight is AM1.5G. The sphere is far smaller than the wavelength, and a value for a range is a mean over photon energy.", "r²SCAN+rVV10 misplaces the f levels of La, so the transitions from or to them are unreliable.", "The lowest plasmon is taken as the first energy at which ε₁ rises through zero with an ε₂ under 2, or under 5 if that zero is sharp. The strongest peak of energy loss can lie far higher. Over 8 eV ε₁ often grazes zero, so the plasmon can be many eV wide, and another zero could have counted. Its energy hasn't been tested against measurement."], "structure": {"cell": {"a": 13.048, "b": 6.363, "c": 12.541}, "sites": [["La", "4c", 0.1984, 0.25, 0], ["La", "4d", 0.1913, 0.7255, 0.25], ["Pd", "8e", 0.4, 0.5494, 0.6342], ["Sb", "4c", 0.4735, 0.25, 0], ["Sb", "4c", 0.7322, 0.25, 0], ["Sb", "4d", 0.2786, 0.2355, 0.25], ["Sb", "4d", 0.4372, 0.5783, 0.25], ["Sb", "8e", 0.0028, 0.5116, 0.622]], "relaxed_in": "r²SCAN+rVV10", "starting_structure": "a measured one from the Crystallography Open Database"}, "values": {"unscreened_plasma_energy_of_free_electrons_eV": 3.25, "least_unscreened_plasma_energy_over_polarisations_eV": 0.83, "polarisation_of_plasmon_and_onset": "along b", "lowest_plasmon_eV": 14.45, "interband_onset_eV": null, "reflectance_percent": {"450 nm": 50, "550 nm": 52, "633 nm": 54, "650 nm": 55}, "permittivity_at_633_nm": {"ε1": -1.2, "ε2": 18}, "interband_ε2": {"0.5 eV": 79, "0.75 eV": 44, "1 eV": 34, "1.25 eV": 27, "1.5 eV": 23, "2 eV": 17, "3 eV": 13, "5 eV": 8.4}, "plasmonic_quality_−ε1/ε2_at_633_nm": 0.07, "colour_CIELAB": {"L*": 77, "a*": 1, "b*": 2, "C*": 3}, "sunlight_absorbed_by_an_opaque_piece_percent": 40, "daylight_through_a_10_nm_film_percent": 27, "width_of_hyperbolic_range_eV": 0.0, "absorption_of_a_small_sphere_in_water_um2_per_um3": {"400 to 700 nm": 17, "700 to 1350 nm": 4.6}, "mean_interband_ε2_from_800_to_2500_nm": 37}, "ground_state": {"method": "r²SCAN+rVV10", "program": "dft", "energy_above_hull_meV_per_atom": 0, "magnetic_order": "none"}, "notes_on_the_results": {"notes": ["The free electrons' plasma energy is 3.25 eV (0.8 along a, 4.1 along b and 3.7 along c). The plasmon is given for light polarised along b, where the crystal conducts best. With the transitions between bands, the lowest plasmon lies at 14.45 eV, where that polarisation's ε₁ rises through zero and ε₂, with the free electrons' part, is 0.61.", "For light polarised along b, the ε₂ of the transitions between bands is already over 1 at 0.3 eV, the lowest energy that is looked at, so no onset is given. A clear window, in which it stays under 1 just above the plasmon, is looked for only where the plasmon lies under 5 eV.", "At 633 nm, by axis, ε is 4.8 + 21i along a, −5.7 + 15i along b and −2.7 + 16i along c. Depending on the polarisation, it reflects 52% along a, 58% along b and 54% along c, a contrast of 6 points.", "The absorption of a small sphere of it in water has no strong, clear peak between 0.5 and 5 eV, but rises to 61 μm² per μm³ by 5 eV. The sphere's plasmon needs ε₁ near −3.5 and a small ε₂.", "From 0.3 eV, the lowest energy that is looked at, to 3.39 eV, ε₁ is negative for one polarisation and positive for another. But to count as hyperbolic it has to be larger in size than ε₂ in both, and no such range is 0.05 eV wide. Within that stretch it comes nearest at 0.68 eV, where ε is 28 + 21i along a, −37 + 66i along b and −57 + 64i along c."]}, "run_times": {"this_property": ["r²SCAN+rVV10 single point with independent-particle optics (40 atoms, 72 k-points, 36-point k-mesh for the optics, 718 bands, k·p interpolation between the k-points): 5.0 min on 16 vCPUs (AMD EPYC)."]}}